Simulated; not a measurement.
{"property": "how strain changes a point defect's energies", "host": "C54 TiSi2", "formula": "TiSi2", "defect": "B on a site of Si", "symbol": "B_Si", "method": "Plane-wave PAW DFT, in a supercell of 96 sites with 4×4×4 k-points, Methfessel–Paxton smearing of 0.2 eV and the defect's own symmetry, at 0 K and without vibrations, dispersion or spin–orbit coupling. It started on that site and was rattled and relaxed, and no other site was searched. PBEsol relaxed the atoms to 0.005 eV/Å without strain, and to 0.01 at each strain of the series. r²SCAN and RPBE each moved the atoms again, without strain. Each method has its own lattice and elastic constants, and its cutoff's middle is 390 eV in PBEsol, 450 eV in r²SCAN and 390 eV in RPBE. Each relaxed cell was searched for lower electronic states of that symmetry. A strained one starts from the unstrained structure and magnetic order, so another form may come lower under strain. Dipoles come from the stress less the perfect supercell's, averaged over the defect's own symmetry.", "known_error": "On about 4×4×4 k-points the main method (PBEsol, or RPBE in Fe, Co and Ni) missed 63 measured volumes of solutes and vacancies in elemental metals by just over 25% of their mean size on average, with every clear sign right, which narrowly fails a mark that was set beforehand. It was worst in iron and for both vacancies that were checked, whose contractions came out about twice the measured ones. No compound was checked. The series' departures from straight lines depend on the k-mesh, and are unsure.", "definitions": "Strain and stress are positive in tension. The conventional cell's a lies along x and its b in the plane of x and y, and tensors are listed as xx, yy, zz, yz, xz and xy. The elastic dipole is minus the formation energy's slope in the strain, with the atoms' chemical potentials fixed. The relaxation volume is that energy's slope in the pressure, where 1 Å³ is 6.24 meV/GPa. It's the crystal's change of volume at a fixed number of sites. An atom's listed neighbours are only its nearest, and may leave out bonds that are over about a tenth longer. Under biaxial strain the crystal is a film on the named plane with a free face, and under uniaxial stress a bar along the named direction with free sides, both by linear elasticity.", "notes": ["In this host the slopes under biaxial strain or uniaxial stress may depend on the k-mesh. In three of eight repeats on a finer k-mesh in non-cubic metals, a single defect's slope under biaxial strain or uniaxial stress moved by 12 to 17%, while its volume held."], "host_crystal": {"space_group": "Fddd", "a_b_c_Å": {"PBEsol": [4.761, 8.179, 8.499], "r²SCAN": [4.779, 8.228, 8.52], "RPBE": [4.836, 8.321, 8.611]}, "volume_per_atom_Å3": {"PBEsol": 13.79, "r²SCAN": 13.96, "RPBE": 14.44}, "bulk_modulus_GPa": {"PBEsol": 151, "r²SCAN": 147, "RPBE": 133}, "elastic_constants_in_PBEsol_GPa": {"C11": 336, "C12": 31, "C13": 87, "C22": 338, "C23": 27, "C33": 428, "C44": 76, "C55": 111, "C66": 124}}, "structure_in_PBEsol": {"point_group_within_0.04_Å": "2", "in_words": "One B has 2 Si at 2.35 Å, 2 Ti at 2.46 Å and 1 Si at 2.58 Å, and lies on a site of Si, which in the perfect crystal has 10 neighbours at a mean 2.65 Å.", "nearest_atoms_Å": ["B 0.00 0.00 0.00", "Si -1.09 0.61 -1.98", "Si 1.09 0.61 1.98", "Ti -1.17 -0.67 2.06", "Ti 1.17 -0.67 -2.06", "Si 0.00 2.58 0.00"]}, "Bader_charges_and_volumes_in_PBEsol": "B -0.83 e and 12.3 Å³; the perfect host's Si -0.54 e and 15.6 Å³; the perfect host's Ti +1.08 e and 10.2 Å³", "elastic_dipole_eV": {"PBEsol": [-4.6, -5.0, -7.5, 0.0, -0.3, 0.0], "r²SCAN": [-4.3, -4.6, -7.3, 0.0, -0.5, 0.0], "RPBE": [-4.3, -4.6, -7.1, 0.0, -0.4, 0.0]}, "relaxation_volume_Å3": {"PBEsol": -5.8, "r²SCAN": -5.7, "RPBE": -6.2}, "slopes_of_the_formation_energy": {"meV_per_%_of_biaxial_strain": {"(0 0 1)": {"PBEsol": 76, "r²SCAN": 71, "RPBE": 69}}, "meV_per_%_of_strain_under_uniaxial_stress": {"[1 0 0]": {"PBEsol": 28, "r²SCAN": 27, "RPBE": 25}}}, "agreement_of_the_methods": "Each of the defect's volumes and slopes has 3 methods. Of the 3 that aren't close to zero, they agree on every sign, and their range is a median 9% of the largest size.", "series_in_PBEsol": {"hydrostatic_pressure": {"volume_change_%": [-1.5, 0.0, 1.5], "pressure_GPa": [2.35, 0.0, -2.19], "defect": {"change_in_formation_energy_meV": [-85, 0, 81], "mean_distance_from_B_to_its_3_nearest_Si_Å": [2.411, 2.425, 2.436]}}, "biaxial_strain_on_(0 0 1)": {"strain_%": [-2.0, -1.0, 0.0, 1.0, 2.0], "stress_GPa": [-7.89, -3.73, 0.0, 3.33, 6.28], "volume_change_per_unit_strain": 1.73, "defect": {"change_in_formation_energy_meV": [-168, -80, 0, 72, 134], "mean_distance_from_B_to_its_3_nearest_Si_Å": [2.392, 2.407, 2.425, 2.446, 2.466]}}, "uniaxial_stress_along_[1 0 0]": {"strain_%": [-1.0, 0.0, 1.0], "stress_GPa": [-3.27, 0.0, 3.06], "volume_change_per_unit_strain": 0.73, "defect": {"change_in_formation_energy_meV": [-30, 0, 26], "mean_distance_from_B_to_its_3_nearest_Si_Å": [2.423, 2.425, 2.427]}}}, "run_times": ["PBEsol relaxation, in the DFT code (96 atoms): 13 s on 32 vCPUs (AMD EPYC).", "PBEsol relaxation and search for lower states of the perfect supercell, in the DFT code (96 atoms): 91 s on 32 vCPUs (AMD EPYC).", "PBEsol relaxation and search for lower states, in the DFT code (96 atoms): 155 s on 32 vCPUs (AMD EPYC).", "PBEsol relaxations and searches for lower states under strain of the perfect supercell, in the DFT code, 3 runs (96 atoms): 197 to 378 s each on 32 vCPUs (AMD EPYC).", "PBEsol relaxations and searches for lower states under strain, in the DFT code, 3 runs (96 atoms): 305 to 808 s each on 32 vCPUs (AMD EPYC, Intel Xeon).", "r²SCAN relaxation and search for lower states of the perfect supercell, in the DFT code (96 atoms): 160 s on 32 vCPUs (AMD EPYC).", "r²SCAN relaxation and search for lower states, in the DFT code (96 atoms): 384 s on 32 vCPUs (AMD EPYC).", "RPBE relaxation and search for lower states of the perfect supercell, in the DFT code (96 atoms): 89 s on 32 vCPUs (AMD EPYC).", "RPBE relaxation and search for lower states, in the DFT code (96 atoms): 152 s on 32 vCPUs (AMD EPYC)."]}